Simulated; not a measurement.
{"formula": "RbKMoS4", "space_group": "P2_1/m", "property": "Bader charges", "method": {"name": "r²SCAN+rVV10, with Bader's analysis of the density", "program": "our DFT code", "known_error": "In our tests on over 100 crystals, our DFT code's and VASP's mean charges of an element differed by 0.01 e in the median, and by about 0.3 e at most, in perchlorates, where our DFT code's match a calculation with all the electrons."}, "notes": ["Sites are numbered by element in the order of the structure's list, and are given only where an element's atoms differ by 0.05 e or more.", "A Bader charge is not an oxidation state: in a salt it's usually smaller, and in an alloy it also counts how the atoms share the space.", "Our own script averages the atoms' charges, and gives any maximum of the density on a bond between two like atoms of a non-metal or metalloid to those atoms.", "The remaining notes are on the crystal's structure and ground state.", "The gap in r²SCAN+rVV10 is typically 20 to 30% too narrow, by our tests."], "structure": {"cell": {"a": 6.455, "b": 6.859, "c": 9.632, "beta": 111.12}, "sites": [["Rb", "2e", 0.1266, 0.25, 0.3905], ["K", "2e", 0.2993, 0.25, 0.9889], ["Mo", "2e", 0.6661, 0.25, 0.7746], ["S", "2e", 0.8235, 0.25, 0.0197], ["S", "2e", 0.9167, 0.25, 0.6706], ["S", "4f", 0.4544, 0.5059, 0.7038]], "relaxed_in": "r²SCAN+rVV10", "starting_structure": "a calculated one from the Alexandria database"}, "values": {"mean_charges_e": {"Rb": 0.85, "K": 0.83, "Mo": 1.62, "S": -0.82}, "charges_of_unlike_sites_e": {"S1": -0.9, "S2": -0.83, "S3": -0.78}, "mean_basin_volumes_Å3": {"Rb": 27.8, "K": 20.7, "Mo": 14.4, "S": 34.0}}, "ground_state": {"method": "r²SCAN+rVV10", "program": "our DFT code", "energy_above_hull_meV_per_atom": 1, "magnetic_order": "none"}, "run_times": {"this_property": ["Our DFT code, r²SCAN+rVV10 single point with Bader charges (14 atoms, 96 k-points): 11 s on 16 vCPUs (AMD EPYC)."]}}